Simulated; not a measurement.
{"formula": "Rb3Ce2AcTe6", "space_group": "C2/m", "property": "relaxed structure and formation energy", "method": {"name": "r²SCAN+rVV10", "program": "dft", "known_error": "On compounds with a large volume per atom in our tests, it missed measured formation enthalpies by 0.06 eV per atom and volumes by 1.7% on average."}, "notes": ["A learned potential took the relaxation's first steps, and DFT finished it. No distortion of lower symmetry was looked for, except any that an order of spins or orbitals brings, so the crystal may be unstable against one.", "The values with spin–orbit coupling rest on a further run, with no atom moved and the spins started along c. All the others leave it out.", "The hull is built from a list of measured and predicted phases of these elements, in the same method. Most of those were relaxed by a learned potential and then loosely by DFT, which in a few left the potential's cell as it was.", "A label such as Rb1 counts that element's sites, in the structure's order.", "The formation energy is relative to bcc Rb, fcc Ce, fcc Ac and trigonal Te.", "Our list of phases has no other structure of this formula, so none was compared.", "r²SCAN leaves the 4f electron of trivalent Ce at the Fermi level, which can make an insulator a metal. A partly filled 4f shell has several states in r²SCAN, and a calculation can end in one that is up to 0.1 eV per atom above the lowest.", "Actinium has no stable isotope, so this crystal is radioactive.", "r²SCAN+rVV10 can choose the wrong magnetic order, or give one to a crystal that really has none.", "The moment on Ce is the spin alone, without the orbital moment, which opposes the spin and is usually larger."], "caution": "Some of these results are doubtful; see the notes after them.", "values": {"formation_energy_eV_per_atom": -1.695, "energy_above_hull_meV_per_atom": 3, "cohesive_energy_eV_per_atom": 4.2, "band_gap_eV": 1.08, "gap_is_direct": true, "least_direct_gap_eV": 1.08, "density_g_per_cm3": 5.18, "volume_Å3_per_atom": 40.82, "magnetic_order": "antiferromagnetic", "kind_of_order_is_decided_in_this_method": true, "net_moment_μB_per_formula_unit": 0.0, "formation_energy_with_spin_orbit_eV_per_atom": -1.687, "band_gap_with_spin_orbit_eV": 1.01, "dimensions_of_bonding": 3, "is_polar": false, "nearest_neighbours_Å": {"Ce–Te": 3.23, "Ac–Te": 3.32, "Rb–Te": 3.61}, "neighbours": {"Rb1": "6 Te (2 at 3.61 and 4 at 3.69 Å) [RbTe₆ octahedron, angles 80 to 100°]", "Rb2": "6 Te (2 at 3.62, 2 at 3.67 and 2 at 3.69 Å) [RbTe₆ octahedron, angles 79 to 101°]", "Ce": "6 Te at 3.23 Å [CeTe₆ octahedron, angles 85 to 93°]", "Ac": "6 Te at 3.32 Å [AcTe₆ octahedron, angles 86 to 94°]", "Te1": "2 Ce at 3.23 Å, 1 Ac at 3.32 Å and 3 Rb (1 at 3.61 and 2 at 3.67 Å)", "Te2": "2 Ce at 3.23 Å, 1 Ac at 3.32 Å and 3 Rb (1 at 3.62 and 2 at 3.69 Å)"}, "lowest_mixture_of_other_formulas": [{"formula": "RbCeTe2", "space_group": "R-3m", "share_of_atoms": 0.667, "formation_energy_eV_per_atom": -1.664, "structure_is_from": "the Materials Project"}, {"formula": "RbAcTe2", "space_group": "R-3m", "share_of_atoms": 0.333, "formation_energy_eV_per_atom": -1.763, "structure_is_by_analogy": true}], "energy_above_that_mixture_meV_per_atom": 3}, "structure": {"cell": {"a": 8.195, "b": 14.195, "c": 8.854, "beta": 107.99}, "sites": [["Rb", "2a", 0, 0, 0], ["Rb", "4g", 0, 0.3358, 0], ["Ce", "4h", 0, 0.167, 0.5], ["Ac", "2d", 0, 0.5, 0.5], ["Te", "4i", 0.2272, 0, 0.7102], ["Te", "8j", 0.2419, 0.3286, 0.7111]], "relaxed_in": "r²SCAN+rVV10", "before_relaxation": {"source": "a calculated one from the Alexandria database", "space_group": "C2/m", "cell": {"a": 8.247, "b": 14.286, "c": 8.979, "beta": 107.86}, "sites": [["Rb", "2a", 0, 0, 0], ["Rb", "4g", 0, 0.3355, 0], ["Ce", "4h", 0, 0.1669, 0.5], ["Ac", "2d", 0, 0.5, 0.5], ["Te", "4i", 0.2256, 0, 0.7064], ["Te", "8j", 0.2408, 0.3284, 0.707]]}}, "notes_on_the_results": {"notes": ["The lowest orders that were compared lie within 1 meV per magnetic atom of each other, so in this method the crystal would order only below about 10 K, if at all, unless other pairs of spins couple more strongly.", "Through its 6 Te, Ce shares edges with 3 Ce and 3 Ac. Through its 6 Te, Ac shares edges with 6 Ce. That count leaves out Rb.", "The band gap is direct, at the zone-boundary point k = (0, 1, 0.5). The valence bands are as high at the zone-boundary point k = (0, 1, 0), to within 0.01 eV. Here k is in the reciprocal axes of the conventional cell.", "Beside the open 4f shell of trivalent Ce, the gap in r²SCAN+rVV10 usually opens at the 4f levels, and one of this size was typically a third of HSE06's in our tests."]}, "run_times": {"relaxation_and_ground_state": ["The learned potential PET-MAD, first guess at the structure, which DFT may not use (12 atoms): 10 s on 4 vCPUs (Intel Xeon).", "r²SCAN+rVV10 single point, 5 runs (12 atoms): from 99 s (3×3×3 k-mesh, spin-polarised, light settings) to 2.6 min (3×3×3 k-mesh, spin-polarised) on 4 vCPUs (Intel Xeon), summing to 9.7 min.", "r²SCAN+rVV10 single point, 10 runs (spin-polarised): from 26 s (12 atoms, 36 k-points, light settings) to 1.9 min (12 atoms, 128 k-points) on 16 vCPUs (Intel Xeon), summing to 8.5 min.", "r²SCAN+rVV10 relaxation, 3 runs (12 atoms, spin-polarised): from 2.6 min (100 k-points, 2 steps) to 4.5 min (36 k-points, 9 steps) on 16 vCPUs (Intel Xeon), summing to 11 min.", "r²SCAN+rVV10 single point with band energies, 3 runs (12 atoms, spin-polarised): from 50 s (18 k-points, bands at 9 k-points) to 4.5 min (100 k-points, bands at 88 k-points) on 16 vCPUs (Intel Xeon), summing to 8.3 min.", "r²SCAN+rVV10+SOC single point with band energies (12 atoms, 18 k-points, bands at 9 k-points): 4.5 min on 16 vCPUs (Intel Xeon).", "Together these used 9.3 vCPU-hours."]}}